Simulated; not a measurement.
{"formula": "MgHg2Te3", "space_group": "Cmc2_1", "property": "phonon spectrum", "method": {"name": "harmonic phonons by finite displacements in r²SCAN+rVV10", "program": "The DFT code for the forces and phonopy 4.13 for the dynamical matrices, with our own scripts for the force constants, their interpolation and the sums", "known_error": "In our tests of r²SCAN on insulators without moments, the highest optical frequency at Γ, without any longitudinal shift, was typically 1.3% from the measured one (91 crystals) and the entropy at 298 K 1.2% (62), with nine in ten within about 6 and 4%, but one soft polar mode was 30% too low. Those tests had phonopy's usual interpolation, and not this one, which hasn't been tested against measurement. It's least sure for the softest sound waves, which it can make too stiff or too soft, and so for the displacements, above all in layers, chains or molecules."}, "notes": ["The force constants are from frozen waves at 6 distinct wavevectors, on a superlattice that is at least 15 Å across.", "The LO–TO splitting is from Born charges and ε∞ found by perturbation theory with r²SCAN.", "The optical frequencies at Γ are without the shift of the longitudinal modes.", "The sums over the modes are given whether or not the crystal survives to each temperature, and leave out anharmonicity and thermal expansion.", "An instability between the calculated wavevectors could be missed, as could a weak one to a uniform strain.", "The Debye temperature is that of a Debye spectrum with the same mean frequency, and can lie far from the usual one, which rests on the sound waves.", "Wavevectors q are in the reciprocal axes of the conventional cell.", "The values leave out spin–orbit coupling.", "The remaining notes are on the crystal's structure and ground state.", "Without spin–orbit coupling, a narrow gap in r²SCAN+rVV10 of a compound of Sb, Te, Hg or Tl can be too wide as well as too narrow.", "With spin–orbit coupling a gap in r²SCAN+rVV10 is usually too narrow, so it needn't be nearer the real one than the gap without."], "structure": {"cell": {"a": 13.738, "b": 7.936, "c": 7.547}, "sites": [["Mg", "4a", 0, 0.1654, 0], ["Hg", "8b", 0.167, 0.3314, 0.4991], ["Te", "4a", 0, 0.1616, 0.3684], ["Te", "8b", 0.1642, 0.3326, 0.8743]], "relaxed_in": "r²SCAN+rVV10", "starting_structure": "a calculated one from the Open Quantum Materials Database"}, "values": {"has_imaginary_modes": false, "highest_frequency_cm-1": 262, "optical_frequencies_at_gamma_cm-1": [17, 19, 25, 27, 33, 34, 36, 41, 46, 48, 87, 93, 96, 98, 108, 118, 118, 118, 119, 120, 127, 128, 129, 134, 137, 137, 137, 243, 245, 245, 249, 250, 255], "highest_longitudinal_frequency_at_gamma_cm-1": 262, "frequencies_at_zone_boundary_cm-1": {"q = (0, 0, 1/2)": [16, 16, 19, 19, 20, 20, 26, 26, 40, 40, 41, 41, 70, 70, 98, 98, 102, 102, 122, 122, 123, 123, 125, 125, 131, 131, 132, 132, 134, 134, 246, 246, 246, 246, 261, 261], "q = (1, 0, 0)": [17, 19, 21, 22, 23, 25, 28, 33, 33, 41, 45, 49, 56, 78, 86, 97, 109, 110, 117, 118, 121, 122, 122, 128, 128, 128, 132, 135, 136, 138, 245, 246, 247, 253, 254, 254], "q = (1/2, 1/2, 0)": [17, 19, 21, 21, 23, 24, 27, 35, 36, 38, 43, 52, 59, 71, 92, 100, 101, 108, 119, 120, 123, 123, 124, 124, 128, 129, 131, 132, 138, 139, 245, 245, 248, 250, 252, 257], "q = (1, 0, 1/2)": [19, 19, 20, 20, 24, 24, 33, 33, 35, 35, 45, 45, 79, 79, 92, 92, 104, 104, 121, 121, 125, 125, 126, 126, 129, 129, 130, 130, 134, 134, 246, 246, 249, 249, 257, 257], "q = (1/2, 1/2, 1/2)": [20, 20, 22, 22, 23, 23, 28, 28, 40, 40, 45, 45, 77, 77, 94, 94, 104, 104, 121, 121, 124, 124, 127, 127, 129, 129, 131, 131, 134, 134, 247, 247, 249, 249, 257, 257]}, "dispersion_cm-1": {"(ζ, 0, 0)": {"ζ = 0": [0, 0, 0, 17, 19, 25, 27, 33, 36, 36, 41, 46, 48, 87, 96, 98, 98, 108, 117, 117, 118, 120, 123, 127, 128, 133, 134, 137, 137, 139, 243, 245, 249, 250, 255, 257], "ζ = 1/2*": [15, 16, 19, 24, 24, 27, 27, 31, 33, 39, 41, 44, 49, 86, 88, 97, 105, 109, 118, 119, 119, 119, 125, 126, 127, 132, 134, 135, 137, 138, 245, 246, 249, 251, 253, 255], "ζ = 1": [17, 19, 21, 22, 23, 25, 28, 33, 33, 41, 45, 49, 56, 78, 86, 97, 109, 110, 117, 118, 121, 122, 122, 128, 128, 128, 132, 135, 136, 138, 245, 246, 247, 253, 254, 254]}, "(0, ζ, 0)": {"ζ = 0": [0, 0, 0, 17, 19, 25, 27, 33, 34, 36, 41, 47, 48, 90, 93, 96, 98, 110, 117, 118, 119, 120, 122, 127, 129, 134, 135, 137, 137, 137, 243, 245, 245, 250, 254, 262], "ζ = 1/2*": [17, 18, 20, 22, 24, 25, 25, 31, 36, 36, 44, 53, 59, 76, 89, 101, 101, 109, 119, 121, 121, 124, 124, 125, 127, 130, 130, 132, 138, 139, 245, 245, 247, 251, 252, 258], "ζ = 1": [17, 19, 21, 22, 23, 25, 28, 33, 33, 41, 45, 49, 56, 78, 86, 97, 109, 110, 117, 118, 121, 122, 122, 128, 128, 128, 132, 135, 136, 138, 245, 246, 247, 253, 254, 254]}, "(0, 0, ζ)": {"ζ = 0": [0, 0, 0, 17, 19, 25, 27, 33, 34, 36, 41, 46, 52, 87, 93, 96, 100, 108, 117, 117, 118, 119, 127, 128, 129, 133, 134, 137, 137, 138, 243, 245, 245, 249, 255, 262], "ζ = 1/4*": [12, 12, 19, 19, 22, 23, 29, 33, 35, 36, 42, 42, 50, 85, 95, 98, 102, 104, 119, 120, 120, 120, 127, 128, 130, 131, 132, 136, 136, 137, 244, 245, 246, 248, 257, 262], "ζ = 1/2": [16, 16, 19, 19, 20, 20, 26, 26, 40, 40, 41, 41, 70, 70, 98, 98, 102, 102, 122, 122, 123, 123, 125, 125, 131, 131, 132, 132, 134, 134, 246, 246, 246, 246, 261, 261]}}, "density_of_states": {"bin_width_cm-1": 20, "percent_of_modes": [6, 21, 7, 3, 7, 9, 30, 0, 0, 0, 0, 0, 16, 0]}, "mean_frequency_cm-1": 109, "mean_frequency_by_element_cm-1": {"Mg": 227, "Hg": 58, "Te": 104}, "debye_temperature_of_the_mean_frequency_K": 209, "widest_gap_cm-1": 103, "branch_groups": [{"branches": 18, "range_cm-1": [0, 110], "kinetic_energy_percent": {"Hg": 54, "Te": 42}}, {"branches": 12, "range_cm-1": [117, 140], "kinetic_energy_percent": {"Te": 81, "Hg": 19}}, {"branches": 6, "range_cm-1": [243, 262], "kinetic_energy_percent": {"Mg": 87, "Te": 12}}], "zero_point_energy_meV_per_atom": 20.3, "vibrational_free_energy_meV_per_atom": {"50 K": 17, "100 K": 7, "200 K": -26, "298 K": -72, "600 K": -255, "1000 K": -557}, "vibrational_entropy_J_per_K_mol_atoms": {"50 K": 12.9, "100 K": 24.5, "200 K": 39.5, "298 K": 49.0, "600 K": 66.1, "1000 K": 78.8}, "isochoric_heat_capacity_J_per_K_mol_atoms": {"50 K": 13.4, "100 K": 19.7, "200 K": 23.2, "298 K": 24.1, "600 K": 24.7, "1000 K": 24.9}, "isochoric_specific_heat_at_298_K_J_per_g_K": 0.179, "mean_on_site_force_constant_N_per_m": {"Mg": 79, "Hg": 62, "Te": 100}, "rms_displacement_along_one_axis_at_298_K_Å": {"Mg": 0.155, "Hg": 0.203, "Te": 0.149}, "rms_displacement_along_one_axis_at_0_K_Å": {"Mg": 0.065, "Hg": 0.049, "Te": 0.044}, "rms_displacement_by_axis_at_298_K_Å": {"Mg": {"a": 0.156, "b": 0.155, "c": 0.153}, "Hg": {"a": 0.201, "b": 0.205, "c": 0.203}, "Te": {"a": 0.15, "b": 0.151, "c": 0.147}}}, "ground_state": {"method": "r²SCAN+rVV10", "program": "dft", "energy_above_hull_meV_per_atom": 18, "magnetic_order": "none"}, "notes_on_the_results": {"notes": ["For the interpolation, each force constant, apart from the dipoles' part, which is summed by Ewald's method, is shared among its pair's periodic images, with weights that fall as the seventh power of their distance, and the shares are then adjusted to meet Born and Huang's conditions of rotational invariance and zero stress. That leaves the modes at the superlattice's own wavevectors as they were calculated.", "The zone's boundary is listed only where a wave doubles the cell. The softest mode there has 74% of its kinetic energy on Hg and 26% on Te. Hg moves furthest.", "The dispersion's lines are in the reciprocal axes of the conventional cell, and run from Γ up to the wave that doubles the primitive cell. A point with * is interpolated, which is least sure for the lowest branches, and can make a real mode imaginary, or an imaginary one real. At ζ = 0 the longitudinal modes have their shift for that direction."]}, "run_times": {"this_property": ["r²SCAN+rVV10 single point (12 atoms, 128 k-points): 49 s on 4 vCPUs (AMD EPYC).", "r²SCAN+rVV10 single point, 86 runs: from 21 s (12 atoms, 128 k-points) to 74 s (24 atoms, 64 k-points) on 16 vCPUs, summing to 68 min.", "r²SCAN DFPT permittivity and Born charges with their ground state (12 atoms, 90 k-points, further k-points of its own for the field's response): 1.9 min on 16 vCPUs (AMD EPYC).", "phonopy, phonon spectrum and thermal properties from given force constants (12 atoms): 2 s on 4 vCPUs (AMD EPYC).", "phonopy, phonon spectrum and thermal properties from given force constants (12 atoms): 9 s on 1 vCPU (Intel Xeon).", "phonopy, phonon density of states from given force constants (12 atoms): 2 s on 1 vCPU (Intel Xeon).", "phonopy, phonon dispersion from given force constants (12 atoms): 1 s on 1 vCPU (Intel Xeon).", "Together these used 19 vCPU-hours."]}}